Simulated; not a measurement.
{"formula": "La2Pt4CuSi3", "space_group": "P-4m2", "property": "Bader charges", "method": {"name": "r²SCAN, with Bader's analysis of the density", "program": "our DFT code", "known_error": "In our tests on over 100 crystals, our DFT code's and VASP's mean charges of an element differed by 0.01 e in the median, and by about 0.3 e at most, in perchlorates, where our DFT code's match a calculation with all the electrons."}, "notes": ["Sites are numbered by element in the order of the structure's list, and are given only where an element's atoms differ by 0.05 e or more.", "A Bader charge is not an oxidation state: in a salt it's usually smaller, and in an alloy it also counts how the atoms share the space.", "Our own script averages the atoms' charges, and gives any maximum of the density on a bond between two like atoms of a non-metal or metalloid to those atoms.", "Electrons between the atoms, as in an electride, count as an atom's unless the density has a maximum there.", "The values leave out spin–orbit coupling."], "values": {"mean_charges_e": {"La": 1.67, "Pt": -1.4, "Cu": 0.12, "Si": 0.71}, "charges_of_unlike_sites_e": {"Pt1": -1.22, "Pt2": -1.25, "Pt3": -1.56, "Si1": 0.43, "Si2": 0.85}, "mean_basin_volumes_Å3": {"La": 20.0, "Pt": 23.1, "Cu": 12.5, "Si": 12.7}}, "structure": {"cell": {"a": 4.305, "c": 9.875}, "sites": [["La", "2g", 0, 0.5, 0.2599], ["Pt", "1a", 0, 0, 0], ["Pt", "1b", 0.5, 0.5, 0], ["Pt", "2g", 0, 0.5, 0.6298], ["Cu", "1c", 0.5, 0.5, 0.5], ["Si", "1d", 0, 0, 0.5], ["Si", "2g", 0, 0.5, 0.8729]], "relaxed_in": "r²SCAN", "starting_structure": "a calculated one from the Alexandria database"}, "ground_state": {"method": "r²SCAN", "program": "our DFT code", "energy_above_hull_meV_per_atom": 5, "magnetic_order": "none"}, "run_times": {"this_property": ["Our DFT code, r²SCAN single point with Bader charges (10 atoms, 486 k-points): 62 s on 4 vCPUs (AMD EPYC)."]}}